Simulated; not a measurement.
{"formula": "Pb2Nb2O3(SeO3)4", "space_group": "C2/c", "property": "relaxed structure and ground state", "method": {"name": "PBE", "program": "VASP 6.6.1", "in_general": "The crystal is relaxed with density functional theory in VASP, a plane-wave PAW code, using PBE, a GGA functional, with spin. DFT starts from a learned potential's guess (PET-MAD or PET-OMat) where that lies near the starting structure, and from the starting structure too where the guess goes far. A few collinear magnetic orders are tried wherever a moment survives, and the relaxation keeps the starting symmetry unless such an order lowers it. All this is at 0 K, for perfectly ordered crystals, without zero-point energy, spin–orbit coupling, a Hubbard U or long-range dispersion forces. VASP gives the energies, forces and stresses, and our own optimiser moves the atoms and the cell, with the stress corrected for the finite cutoff.", "caveats": ["Spin–orbit coupling, which is left out, may narrow this gap. In our tests on 186 insulators with lead, pooled over methods from PBE and r²SCAN to hybrids and G₀W₀, it took 0.3 eV off the gap in the median, and up to 1.4."]}, "values": {"volume_Å3_per_atom": 16.58, "density_g_per_cm3": 5.03, "formation_energy_eV_per_atom": -1.464, "band_gap_eV": 2.83, "least_direct_gap_eV": 2.87, "magnetic_order": "none"}, "structure": {"cell": {"a": 27.01, "b": 7.224, "c": 7.839, "beta": 94.26}, "sites": [["Pb", "8f", 0.2046, 0.1072, 0.3148], ["Nb", "8f", 0.0706, 0.4925, 0.2375], ["Se", "8f", 0.0802, 0.0838, 0.5157], ["Se", "8f", 0.1881, 0.394, 0.9366], ["O", "4e", 0, 0.4969, 0.25], ["O", "8f", 0.0742, 0.2333, 0.6919], ["O", "8f", 0.0751, 0.2291, 0.3372], ["O", "8f", 0.0747, 0.4285, 0.0173], ["O", "8f", 0.1413, 0.0306, 0.5323], ["O", "8f", 0.148, 0.4954, 0.2841], ["O", "8f", 0.2173, 0.237, 0.8153], ["O", "8f", 0.2332, 0.4346, 0.4491]], "relaxed_in": "PBE", "starting_structure": "a measured one from the Crystallography Open Database", "before_relaxation": {"space_group": "C2/c", "cell": {"a": 26.493, "b": 7.001, "c": 7.686, "beta": 94.5}, "sites": [["Pb", "8f", 0.2024, 0.1119, 0.3125], ["Nb", "8f", 0.071, 0.4913, 0.2371], ["Se", "8f", 0.0787, 0.0733, 0.5139], ["Se", "8f", 0.1888, 0.391, 0.938], ["O", "4e", 0, 0.4969, 0.25], ["O", "8f", 0.074, 0.2281, 0.6875], ["O", "8f", 0.0751, 0.2215, 0.3364], ["O", "8f", 0.0747, 0.4265, 0.0152], ["O", "8f", 0.1396, 0.0171, 0.532], ["O", "8f", 0.1481, 0.4935, 0.2856], ["O", "8f", 0.2171, 0.2339, 0.8131], ["O", "8f", 0.2345, 0.4374, 0.4517]]}}, "measured": ["Measured at an unlisted temperature: a = 26.493 Å, b = 7.001 Å, c = 7.686 Å and β = 94.50° (Li et al., Inorganic Chemistry, 2010; COD 4315915). The relaxed volume is 7.3% larger. In the measured cell, the relaxed fractional coordinates put every atom within 0.11 Å of its measured place."], "notes_on_the_results": {"notes": ["Relaxed Pb₂Nb₂O₃(SeO₃)₄: space group C2/c, 46 atoms in the primitive cell, 16.58 Å³ per atom, 5.03 g/cm³", "Neighbours: Pb has 6 O at 2.42 to 2.87 Å [1 more O at 3.03 Å]. Nb has 6 O at 1.80 to 2.26 Å [NbO₆ octahedron, uneven bonds, angles 81 to 101°]. Se1 and Se2 have 3 O at 1.69 to 1.77 Å [SeO₃ trigonal pyramid]. O1 has 2 Nb at 1.92 Å (178° apart). O2, O3 and O6 have 1 Se at 1.75 to 1.77 Å and 1 Nb at 2.02 to 2.09 Å (Se–O–Nb 133 to 149°). O4 has 2 Nb at 1.80 and 2.26 Å (150° apart). O5 has 1 Se at 1.69 Å and 2 Pb at 2.56 and 2.87 Å. O7 and O8 have 1 Se at 1.71 to 1.73 Å and 2 Pb at 2.42 to 2.68 Å. The shortest Nb–Nb distance is 3.83 Å.", "Formation energy: −1.464 eV per atom, from fcc Pb (space group Fm-3m), bcc Nb (space group Im-3m), trigonal Se (space group P3_121) and O₂ molecules.", "Magnetism: no moments survive from a start with parallel spins.", "Band gap (PBE): 2.83 eV, indirect, from a point near k = (0.74, 0.42, −0.1) to Γ. The least direct gap is 2.87 eV, at a point near k = (0.17, 0.33, −0.06). Spin–orbit coupling, which is left out, may narrow this gap. In our tests on 186 insulators with lead, pooled over methods from PBE and r²SCAN to hybrids and G₀W₀, it took 0.3 eV off the gap in the median, and up to 1.4. Here k is in the reciprocal axes of the conventional cell."]}, "run_times": {"this_calculation": ["The learned potential PET-MAD, first guess at the structure, which DFT may not use (46 atoms): 17 s on 4 vCPUs (AMD EPYC).", "VASP, PBE single point, 2 runs (46 atoms): 2.5 min (9 k-points, spin-polarised, light settings) and 10 min (32 k-points) on 32 vCPUs.", "The learned potential PET-OMat, finite-difference Hessian to precondition DFT's relaxation (46 atoms): 16 s on 4 vCPUs (AMD EPYC).", "VASP, PBE relaxation (46 atoms, 9 k-points, 6 steps): 9.9 min on 32 vCPUs (AMD EPYC).", "VASP, PBE single point with band energies (46 atoms, 15 k-points, bands at 74 k-points): 30 min on 32 vCPUs (AMD EPYC).", "Together these used 28 vCPU-hours."]}}